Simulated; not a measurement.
{"material": "amorphous Al₂Be₂O₅ on monolayer MoS₂", "family": "amorphous insulators on monolayer channels", "design": {"channel": "MoS2", "host": "Al", "guest": "Be", "share": 0.5, "nitrogen": 0}, "what": "one cell of amorphous Al₂Be₂O₅", "formula": "Al30Be30O75", "method": "Quenched from the melt with the learned potential PET-MAD, which also gave the vibrations, and relaxed with its cell in r²SCAN (our DFT code). The gap with vibrations is from one snapshot, so its difference from the gap at rest is noisy. A gap is at Γ. It passes over one filled level for every 20 anions, and up to as many empty ones that are spread over fewer than ten atoms. The optical permittivity is from r²SCAN in VASP.", "check_against_measurements": {"summary": "This method failed its check, against 20 barriers for holes by photoemission on MoS₂ and WS₂ of one or more layers. A change of insulator was 1.31 eV off (root mean square), where 0.5 was allowed and predicting no change gives 1.28. The values were 1.0 eV off, and the worst, one each of TiO₂ and ZnO, 2.5 eV. Three changes of channel on silica were 0.95 eV off, against 0.57. Six conduction edges by internal photoemission were from 0.4 eV too low to 1.4 eV too high. These figures are from before hydrogen was tethered to the anions in the melt. The channel's gap, which the barrier for electrons subtracts, is unchecked, as are the density, the permittivity and the bonds.", "properties": {}}, "caveats": ["By our own rule, a cell is partly crystallised if its cations' strongest Bragg peak is over half a perfect crystal's. Glassy ones have 0.15 to 0.4 of it, and some lie between.", "The hybrid's gaps of these glasses can miss those of real films by about 2 eV either way. Silica's is 9.9 eV against a measured 8.9 (Afanas'ev and Stesmans, 2000)."], "quench_ps": 13.8, "partly_crystallised": false, "density_g_cm3": 2.61, "optical_permittivity_zz": 2.565, "gap_ev": {"r2scan": 4.642, "hse06": 5.745, "dielectric_dependent_pbe0": 7.892, "dielectric_dependent_pbe0_with_vibrations": 7.649}, "cations": {"Al": {"anions_around": 4.2, "median_bond_angstrom": 1.786}, "Be": {"anions_around": 3.567, "median_bond_angstrom": 1.606}}, "largest_force_left_ev_angstrom": 0.054, "structure_from_learned_potential": {"lattice_angstrom": [[11.37, 0.0, 0.0], [0.0, 11.37, 0.0], [0.0, 0.0, 11.37]], "sites_fractional": [["Al", 0.7933, 0.4762, 0.9646], ["Be", 0.1851, 0.8462, 0.6758], ["Al", 0.3174, 0.0699, 0.9375], ["O", 0.4719, 0.2534, 0.6107], ["Al", 0.4009, 0.265, 0.7517], ["Be", 0.2036, 0.6966, 0.2146], ["Al", 0.3671, 0.4776, 0.8532], ["Be", 0.4408, 0.7286, 0.1011], ["O", 0.8543, 0.5694, 0.6531], ["O", 0.1794, 0.8019, 0.8104], ["Be", 0.6055, 0.02, 0.5408], ["Be", 0.7191, 0.2659, 0.9252], ["Be", 0.9596, 0.6837, 0.8756], ["O", 0.4736, 0.5969, 0.3839], ["O", 0.5542, 0.9081, 0.5923], ["Al", 0.0143, 0.075, 0.7093], ["Be", 0.7885, 0.3235, 0.7471], ["O", 0.2953, 0.5227, 0.4887], ["Al", 0.4224, 0.8413, 0.5373], ["Al", 0.7711, 0.4643, 0.5701], ["O", 0.3395, 0.1235, 0.789], ["O", 0.1659, 0.0258, 0.9686], ["O", 0.4604, 0.6825, 0.6047], ["O", 0.304, 0.384, 0.7297], ["O", 0.0869, 0.4457, 0.6102], ["Al", 0.6049, 0.8451, 0.7265], ["Be", 0.6789, 0.7987, 0.066], ["O", 0.5423, 0.0295, 0.1653], ["O", 0.612, 0.058, 0.4123], ["O", 0.1419, 0.989, 0.7194], ["Be", 0.7085, 0.1381, 0.3627], ["Al", 0.8412, 0.8845, 0.863], ["O", 0.194, 0.8873, 0.3461], ["Be", 0.328, 0.8318, 0.3344], ["O", 0.9863, 0.2633, 0.4918], ["O", 0.7194, 0.4118, 0.8373], ["O", 0.3366, 0.7417, 0.2264], ["Be", 0.9367, 0.1265, 0.4723], ["Al", 0.8796, 0.2589, 0.1308], ["O", 0.0111, 0.4466, 0.1086], ["O", 0.0572, 0.606, 0.8055], ["O", 0.8478, 0.443, 0.4388], ["Be", 0.8032, 0.684, 0.701], ["Be", 0.6146, 0.5968, 0.1023], ["O", 0.3998, 0.1567, 0.3242], ["Al", 0.7993, 0.7273, 0.2533], ["Al", 0.2818, 0.0388, 0.6687], ["O", 0.8921, 0.0776, 0.6151], ["O", 0.7097, 0.6871, 0.1355], ["Be", 0.3964, 0.4757, 0.3867], ["Al", 0.1884, 0.5137, 0.3607], ["O", 0.648, 0.5235, 0.9966], ["O", 0.7204, 0.9434, 0.7772], ["O", 0.0743, 0.0787, 0.4235], ["Al", 0.766, 0.0831, 0.714], ["Al", 0.3218, 0.1946, 0.1884], ["Al", 0.5505, 0.3443, 0.2691], ["O", 0.1107, 0.7811, 0.584], ["Al", 0.1011, 0.0752, 0.1054], ["Be", 0.4169, 0.8186, 0.9197], ["Al", 0.0928, 0.9113, 0.8758], ["O", 0.8141, 0.8801, 0.234], ["Al", 0.8681, 0.0209, 0.241], ["O", 0.6603, 0.4549, 0.2934], ["O", 0.6748, 0.7148, 0.6824], ["O", 0.3144, 0.4918, 0.0041], ["Al", 0.0078, 0.5948, 0.0878], ["O", 0.9018, 0.588, 0.9663], ["O", 0.546, 0.8216, 0.0656], ["Al", 0.1627, 0.7715, 0.446], ["O", 0.2091, 0.0822, 0.2158], ["O", 0.6092, 0.2141, 0.0014], ["Al", 0.0903, 0.3488, 0.188], ["Al", 0.9863, 0.5087, 0.7091], ["O", 0.7848, 0.8675, 0.0074], ["Be", 0.2721, 0.622, 0.0204], ["Al", 0.3825, 0.2356, 0.4719], ["O", 0.0815, 0.4077, 0.3349], ["O", 0.8395, 0.0989, 0.3721], ["O", 0.7148, 0.3298, 0.624], ["Be", 0.5885, 0.6309, 0.6219], ["O", 0.6444, 0.2198, 0.2667], ["O", 0.9546, 0.9936, 0.8336], ["O", 0.6365, 0.5356, 0.54], ["O", 0.2997, 0.6085, 0.7823], ["Be", 0.4982, 0.9453, 0.0635], ["O", 0.81, 0.3304, 0.0177], ["O", 0.3542, 0.7255, 0.9945], ["O", 0.4103, 0.9529, 0.9613], ["O", 0.4335, 0.9081, 0.3823], ["O", 0.2389, 0.3228, 0.1681], ["O", 0.0287, 0.2122, 0.1261], ["Be", 0.3857, 0.6357, 0.496], ["Al", 0.6469, 0.1414, 0.1292], ["O", 0.3192, 0.7484, 0.4565], ["O", 0.2427, 0.3118, 0.4886], ["Be", 0.4095, 0.6207, 0.2562], ["Be", 0.4762, 0.2706, 0.0093], ["Be", 0.6115, 0.2452, 0.6147], ["O", 0.3678, 0.1708, 0.0399], ["O", 0.4525, 0.3322, 0.8826], ["O", 0.461, 0.3576, 0.3965], ["Be", 0.1793, 0.6682, 0.7939], ["Be", 0.1592, 0.0157, 0.3349], ["O", 0.7729, 0.1979, 0.8155], ["O", 0.4855, 0.7889, 0.8074], ["O", 0.9933, 0.9752, 0.1527], ["O", 0.9382, 0.7056, 0.1769], ["O", 0.1573, 0.6466, 0.0971], ["O", 0.2893, 0.1149, 0.5368], ["Be", 0.9564, 0.3608, 0.3937], ["O", 0.0934, 0.2025, 0.6652], ["Be", 0.3351, 0.4233, 0.1311], ["Be", 0.0102, 0.3139, 0.6274], ["O", 0.6479, 0.1148, 0.6231], ["Al", 0.1418, 0.191, 0.5113], ["Al", 0.9191, 0.8428, 0.0965], ["O", 0.5047, 0.5458, 0.801], ["O", 0.4933, 0.6106, 0.1526], ["Be", 0.604, 0.4867, 0.8708], ["O", 0.9209, 0.3646, 0.7213], ["O", 0.8712, 0.7515, 0.7932], ["Al", 0.4943, 0.0311, 0.317], ["O", 0.0015, 0.8116, 0.9635], ["Al", 0.6296, 0.577, 0.3911], ["O", 0.3171, 0.5048, 0.2658], ["Al", 0.2361, 0.4247, 0.5988], ["Be", 0.7873, 0.4097, 0.3235], ["O", 0.4592, 0.3408, 0.143], ["O", 0.1399, 0.6582, 0.3373], ["O", 0.3201, 0.895, 0.639], ["O", 0.8009, 0.1178, 0.1358], ["O", 0.8762, 0.3252, 0.2687], ["O", 0.7368, 0.6799, 0.3782], ["Be", 0.4307, 0.6638, 0.7571]]}, "structure_after_r2scan": {"lattice_angstrom": [[11.319, -0.268, 0.169], [-0.268, 11.585, -0.054], [0.169, -0.054, 11.07]], "sites_fractional": [["Al", 0.7857, 0.4728, 0.9615], ["Be", 0.1922, 0.8516, 0.6759], ["Al", 0.323, 0.0697, 0.9385], ["O", 0.4769, 0.2549, 0.607], ["Al", 0.4068, 0.2711, 0.7521], ["Be", 0.2033, 0.6949, 0.2147], ["Al", 0.3671, 0.4854, 0.8461], ["Be", 0.4418, 0.731, 0.0966], ["O", 0.8522, 0.5621, 0.6632], ["O", 0.1928, 0.8083, 0.8135], ["Be", 0.6066, 0.0194, 0.5404], ["Be", 0.7192, 0.2673, 0.9224], ["Be", 0.9594, 0.6871, 0.8774], ["O", 0.4764, 0.5986, 0.3816], ["O", 0.5686, 0.8982, 0.5807], ["Al", 0.0149, 0.0694, 0.7096], ["Be", 0.791, 0.3144, 0.7452], ["O", 0.2942, 0.5242, 0.4907], ["Al", 0.4283, 0.8418, 0.5337], ["Al", 0.7681, 0.4606, 0.574], ["O", 0.3459, 0.1285, 0.7884], ["O", 0.1685, 0.028, 0.9682], ["O", 0.4608, 0.682, 0.6043], ["O", 0.3076, 0.3824, 0.7318], ["O", 0.0888, 0.4442, 0.6143], ["Al", 0.6092, 0.8356, 0.7189], ["Be", 0.6792, 0.801, 0.0745], ["O", 0.5401, 0.0334, 0.1625], ["O", 0.6053, 0.0738, 0.4152], ["O", 0.1443, 0.989, 0.7163], ["Be", 0.7081, 0.1496, 0.3603], ["Al", 0.8395, 0.8816, 0.8597], ["O", 0.1948, 0.8861, 0.3472], ["Be", 0.3294, 0.8336, 0.3327], ["O", 0.9849, 0.2602, 0.4941], ["O", 0.7128, 0.3958, 0.8365], ["O", 0.3379, 0.7413, 0.2255], ["Be", 0.933, 0.1229, 0.4734], ["Al", 0.8798, 0.2603, 0.1284], ["O", 0.0143, 0.4475, 0.1079], ["O", 0.0578, 0.612, 0.8058], ["O", 0.854, 0.4453, 0.4422], ["Be", 0.8024, 0.6778, 0.705], ["Be", 0.6105, 0.5969, 0.0954], ["O", 0.4, 0.163, 0.3202], ["Al", 0.7957, 0.7252, 0.2588], ["Al", 0.2864, 0.0443, 0.6646], ["O", 0.8907, 0.071, 0.6166], ["O", 0.7046, 0.6868, 0.1383], ["Be", 0.3945, 0.4786, 0.3836], ["Al", 0.1859, 0.5149, 0.3646], ["O", 0.641, 0.518, 0.9907], ["O", 0.7215, 0.9367, 0.776], ["O", 0.0703, 0.0753, 0.4274], ["Al", 0.7627, 0.0781, 0.7169], ["Al", 0.319, 0.1982, 0.188], ["Al", 0.5552, 0.3501, 0.2652], ["O", 0.1137, 0.7789, 0.5922], ["Al", 0.0977, 0.0808, 0.1045], ["Be", 0.4009, 0.8231, 0.9107], ["Al", 0.0964, 0.911, 0.8765], ["O", 0.8104, 0.8759, 0.238], ["Al", 0.8581, 0.0194, 0.2372], ["O", 0.6673, 0.4589, 0.2968], ["O", 0.6741, 0.7043, 0.691], ["O", 0.3149, 0.4931, 0.0002], ["Al", 0.0044, 0.5931, 0.0888], ["O", 0.8976, 0.5845, 0.967], ["O", 0.5482, 0.8265, 0.0716], ["Al", 0.1631, 0.7693, 0.4486], ["O", 0.2044, 0.0856, 0.2169], ["O", 0.6063, 0.2157, 0.9968], ["Al", 0.0936, 0.3518, 0.1828], ["Al", 0.9859, 0.5075, 0.7142], ["O", 0.7887, 0.8643, 0.0094], ["Be", 0.2718, 0.6197, 0.0181], ["Al", 0.3833, 0.2414, 0.4694], ["O", 0.0827, 0.4047, 0.3356], ["O", 0.8343, 0.1003, 0.3708], ["O", 0.7216, 0.3186, 0.6182], ["Be", 0.578, 0.6058, 0.6534], ["O", 0.6436, 0.2273, 0.2628], ["O", 0.9585, 0.9879, 0.8382], ["O", 0.631, 0.5231, 0.552], ["O", 0.2976, 0.6094, 0.7791], ["Be", 0.4988, 0.9438, 0.063], ["O", 0.8073, 0.3332, 0.0204], ["O", 0.3541, 0.7247, 0.9908], ["O", 0.4072, 0.952, 0.9632], ["O", 0.4331, 0.914, 0.3801], ["O", 0.2419, 0.3231, 0.1649], ["O", 0.0286, 0.2154, 0.1209], ["Be", 0.3861, 0.6376, 0.4952], ["Al", 0.6455, 0.1456, 0.1245], ["O", 0.3209, 0.748, 0.4568], ["O", 0.2439, 0.3125, 0.49], ["Be", 0.4099, 0.6234, 0.2537], ["Be", 0.4813, 0.2777, 0.0093], ["Be", 0.6139, 0.236, 0.614], ["O", 0.3719, 0.1763, 0.037], ["O", 0.4695, 0.3482, 0.8787], ["O", 0.4589, 0.3655, 0.3929], ["Be", 0.181, 0.675, 0.793], ["Be", 0.1561, 0.0118, 0.3367], ["O", 0.7776, 0.1925, 0.8177], ["O", 0.4793, 0.7932, 0.8011], ["O", 0.9881, 0.9786, 0.151], ["O", 0.9359, 0.7048, 0.1797], ["O", 0.1565, 0.6449, 0.0957], ["O", 0.2869, 0.12, 0.5322], ["Be", 0.9555, 0.3569, 0.3961], ["O", 0.0902, 0.2017, 0.6699], ["Be", 0.3401, 0.4272, 0.1292], ["Be", 0.0097, 0.3113, 0.6331], ["O", 0.6396, 0.1083, 0.6354], ["Al", 0.14, 0.1911, 0.5113], ["Al", 0.9208, 0.8402, 0.0984], ["O", 0.5105, 0.5461, 0.7823], ["O", 0.487, 0.6127, 0.1415], ["Be", 0.5889, 0.4614, 0.8675], ["O", 0.9222, 0.3636, 0.73], ["O", 0.8749, 0.7515, 0.792], ["Al", 0.4898, 0.0404, 0.317], ["O", 0.0079, 0.8064, 0.9656], ["Al", 0.6293, 0.5742, 0.403], ["O", 0.3153, 0.5073, 0.2642], ["Al", 0.2369, 0.4236, 0.6019], ["Be", 0.7928, 0.4139, 0.3246], ["O", 0.4645, 0.3513, 0.1384], ["O", 0.1387, 0.6547, 0.3412], ["O", 0.3277, 0.9052, 0.6347], ["O", 0.7975, 0.1176, 0.1317], ["O", 0.8734, 0.3223, 0.2719], ["O", 0.7389, 0.6784, 0.3919], ["Be", 0.4227, 0.6745, 0.7477]]}, "run_times": ["r²SCAN and HSE06 on the channel in our DFT code, 2 runs (3 to 12 atoms): 8 to 30 s each on 16 vCPUs (AMD EPYC, Intel Xeon).", "melt, quench and vibrations of the glass with PET-MAD, 6 runs (135 atoms): 2,128 to 3,064 s each on 4 vCPUs (AMD EPYC).", "r²SCAN relaxation of the glass in our DFT code, 6 runs (135 atoms): 170 to 282 s each on 16 vCPUs (AMD EPYC, Intel Xeon).", "levels of the glass in our DFT code, once with HSE06 and twice with dielectric-dependent PBE0, 6 runs (135 atoms): 142 to 281 s each on 16 vCPUs (AMD EPYC, Intel Xeon).", "melt and quench of the film with PET-MAD, 16 runs (156 atoms): 2,187 to 2,995 s each on 4 vCPUs (AMD EPYC).", "relaxation of the sheet on the film with PET-MAD and D3, 16 runs (192 atoms): 535 to 878 s each on 4 vCPUs (AMD EPYC).", "r²SCAN+rVV10 relaxation of the stack in our DFT code, 16 runs (192 atoms): 55 to 105 s each on 16 vCPUs (AMD EPYC, Intel Xeon)."]}